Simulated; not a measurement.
{"formula": "Sr2SnO4", "space_group": "Cmce", "property": "point defect", "of": {"defect": "La on Sr's site"}, "method": {"name": "r²SCAN supercell at one k-point, searched from several starting structures in PBEsol, corrected for its size, and set against HSE06's band edges", "program": "VASP 6.6.1, with our DFT code for the band edges and the permittivity, and pydefect 0.10.1 for the correction", "known_error": "Twenty donors' levels were 0.15 eV from measured ones on average, but the seven deeper than 0.1 eV were 0.4 off and the worst 1.4; formation energies were 0.5 eV off for Schottky and Frenkel pairs, nearly all in halides, and a like calculation of neutral oxygen vacancies was 0.8 eV off."}, "notes": ["Charges from +1 to −1 were calculated, in a supercell of 84 atoms whose images lie 11.6 Å apart. There, at one mean-value k-point, away from Γ, VASP relaxed nine defect structures with PBEsol, and then, with r²SCAN, the best at each charge that the defect held. A relaxation stops, often at its first step in the second functional, once it is predicted to gain under 4 meV more in the first or 8 meV in the second, and that gain is counted. One that runs out of steps may have up to 50 meV left. The size correction (after Kumagai and Oba) uses a static permittivity of 11 to 28 by axis.", "The remaining notes are on the crystal's structure and ground state.", "The gap in r²SCAN is typically 20 to 30% too narrow, by our tests."], "caution": "Some of these results are doubtful; see the notes after them.", "values": {"host_band_gap_eV": 4.61, "stable_charges": [1, 0], "transition_levels": [{"charges": "+1/0", "above_valence_band_eV": 4.58, "below_conduction_band_eV": 0.02, "kind": "shallow donor"}], "formation_energy_with_fermi_level_at_valence_band_top_eV": {"+1": -2.99, "0": 1.59, "-1": 6.61}, "formation_energy_with_fermi_level_in_mid_gap_eV": -0.69, "growth_for_these_energies": {"favours_the_defect": "most", "chemical_potentials_from_elements_at_0_K_eV": {"La": -4.46, "Sr": -2.92}, "in_equilibrium_with": ["elemental Sn", "solid La₂O₃ from the Materials Project", "solid SrSnO₃ from the Materials Project"]}}, "structure": {"cell": {"a": 5.719, "b": 12.534, "c": 5.806}, "sites": [["Sr", "8f", 0, 0.1469, 0.4873], ["Sn", "4a", 0, 0, 0], ["O", "8e", 0.25, 0.4834, 0.25], ["O", "8f", 0, 0.1628, 0.0466]], "relaxed_in": "r²SCAN", "starting_structure": "a calculated one from the Materials Project"}, "ground_state": {"method": "r²SCAN", "program": "our DFT code", "energy_above_hull_meV_per_atom": 0, "magnetic_order": "none"}, "notes_on_the_results": {"notes": ["Aligned by the mean electrostatic potential, HSE06's valence-band top lies 0.77 eV below r²SCAN's, and its conduction-band bottom 0.15 eV above r²SCAN's, whose gap is 3.68 eV with the supercell's settings. These values leave out spin–orbit coupling, which hardly changes the ground state's gap. Unless it is said below, a deep level stays put while those edges move, so its depth changes by that edge's shift.", "The level (+1/0) is shallow: no deeper state of its electron was found by a search that began in PBEsol, and a hydrogen-like model with a calculated band mass of 0.4 free-electron masses binds it by roughly 0.02 eV. No negative state was found to be stable in the gap (though the crossing (+1/−1) lies only 0.20 eV inside the conduction band).", "At a charge of +1, it has 8 O at 2.31 to 2.84 Å, where Sr had 8 O at 2.41 to 2.87 Å.", "At a charge of −1 it or the atoms near it can rearrange, but the best such structure that was found misses being stable by 0.41 eV where it comes nearest: it has 8 O at 2.07 to 2.92 Å, where Sr had 8 O at 2.41 to 2.87 Å, and 2 O atoms have moved 0.9 Å off their sites.", "Where La has a partly filled d or f shell, its levels are less sure, since r²SCAN misplaces such a shell. At a charge of −1 the extra electrons spread widely from each of the search's usual starting structures that settled in PBEsol, whose conduction band lies too low. So four distorted starting structures were relaxed again at a k-point where that band lies 0.44 eV higher. The lowest structure that kept those electrons localised was relaxed in r²SCAN at the usual k-point, and kept them there too.", "O₂ is taken as no richer than at 1000 K and 1 bar, and all else is at 0 K. With the Fermi level less than 2.99 eV above the valence-band top its energy is below zero, so it would form until it had pushed the Fermi level back.", "Only the nearest neighbours are listed, so longer bonds may be left out. HSE06 often makes so wide a gap too narrow, by a few tenths of an eV or, in the widest, by over 2 eV, so levels may lie further from one edge or both than is given, and one just inside the true gap may be missed. The edges' error also passes into the formation energies of charged states, and of those with a shallow or localised carrier.", "Another form of this crystal is 1 meV per atom lower, so this one may be unstable to a distortion that this supercell can't hold."]}, "run_times": {"this_property": ["Our DFT code, r²SCAN single point (14 atoms, 48 k-points): 7 s on 4 vCPUs (AMD EPYC).", "Our DFT code, HSE06 single point with band energies (14 atoms, 36 k-points, bands at 1 k-point): 25 s on 16 vCPUs (AMD EPYC).", "Our DFT code, r²SCAN single point with band energies (14 atoms, 90 k-points, bands at 4 k-points): 12 s on 4 vCPUs (AMD EPYC).", "Our DFT code, r²SCAN DFPT Γ-point phonons, permittivity and Born charges with their ground state (14 atoms, 48 k-points, further k-points of its own for the field's response): 28 s on 16 vCPUs (AMD EPYC).", "pydefect, finite-size charge corrections, 16 runs: 2 to 4 s each on 4 vCPUs, summing to 44 s.", "Its runs, timed or not, include those on the perfect crystal, and any on an element, but not those behind its hull of competing phases."]}}